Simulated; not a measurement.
{"step": "CH3CHO* → CH3CO* + H*", "face": "Ir(211)", "about": "Part of a network of reactions for the thermal atomic layer deposition of Ir on itself. The slab was cut from the crystal at rev-vdW-DF2's lattice (a = 3.859 Å), and is 8.5 Å thick, with its lowest 50% of atoms held. It has (111) terraces three atoms wide, between (100) steps. In rev-vdW-DF2's tests of this slab with Cl, CO and an adatom, a finer k-mesh than the energies' moved an energy of adsorption by up to 0.008 eV (0.4%), a wider cell (where the site was the same) by 0.009 eV (0.5%), and more held layers by 0.02 eV (1.2%), where the percentages are of those energies' mean size.", "method": "Plane-wave PAW DFT in our DFT code. rev-vdW-DF2 made the structures and vibrations, from starts that learned potentials proposed, and r²SCAN+rVV10, optB88-vdW and RPBE are single points on those structures. optB88-vdW is close kin to rev-vdW-DF2, so their agreement shows little, and RPBE has no dispersion, so it binds large fragments too weakly. A star marks what is adsorbed. Each fragment is alone in its cell on a clean face, where a film that grows is crowded and rough. Energies are electronic, with no zero-point energy unless they say so. The slab is Ir72, with its lowest 36 atoms held, in a cell of 1.09 nm² by 25 Å, with a dipole correction. Its k-mesh is 2×2 shifted for structures and 3×3 shifted for energies, which are extrapolated from a Gaussian smearing of 0.2 eV. Each energy had a search for lower electronic states. rev-vdW-DF2's also tested for a magnet, and the other methods have spin only where it found one. Wavenumbers are with the slab held still, so by the reduced mass the stretch of a bond to one of its atoms is too low, by up to about half where that atom is much the lighter. Reactants and products are each at their lowest found, and apart, from runs that aren't among those timed here. Free molecules and solids were relaxed in rev-vdW-DF2 too, in cells and meshes of their own, and each method has one cutoff for them and the slab. Atoms count as bonded within 1.22 times the sum of their covalent radii plus 0.1 Å, and hollows of different stacking aren't told apart.", "search": "The learned potential PET-MAD began 18 scans and 40 guesses with the bonds half made, and refined the lowest, which it also tried at 24 other places. Another learned potential climbed from 32 copies of the lowest tops. DFT tried 3 of the lowest paths, and a lower one may exist. Moves between sites and conformers are taken to be faster than the step. One calculator jumped between all these structures, which is the likely cause of any warning on its trajectory's energy.", "known_errors": ["Against 15 barriers of small molecules on Ru, Rh, Ir and NiAl, derived from measurements (three are those of functionals that match molecular beams, one of them RPBE), the mean absolute error was 0.41 eV (46% of the mean size) in rev-vdW-DF2, 0.50 (55%) in r²SCAN+rVV10, 0.35 (39%) in optB88-vdW and 0.16 (18%) in RPBE. On average rev-vdW-DF2 put the 7 from the gas 0.56 eV (77%) too low, the 5 splittings on the surface 0.29 eV (31%) too low and the 3 recombinations 0.28 eV (22%) too high. In rev-vdW-DF2, 29 differences between them of over 0.2 eV (0.87 on average) were 58% off, and 86% had the right sign. So rev-vdW-DF2 missed our pass mark (0.2 eV and 25%, with differences under 50% off and 85% right in sign). RPBE met it. Trends between faces are barely tested. No measured case had a halogen, a precursor or a large ligand, or was on Mo or a silicide.", "A random 162 steps were searched again on PET-MAD alone, about three times as hard and from another seed. In rev-vdW-DF2 its top was over 0.1 eV lower (about 14% of a typical barrier) in 24, and that much higher in 11. Only 10 of the lower ones were converged saddles that lead to the products, and those were at most 0.5 eV lower.", "As a test of the program alone, VASP made r²SCAN+rVV10 single points on the same structures for 1099 steps of smaller fragments without spin. Its barriers differed from our DFT code's by a mean 0.004 eV (0.6% of their mean size), and by at most 0.03."], "outcome": "The top is a saddle that was converged on DFT's forces, with a negative curvature along its mode. DFT relaxations from its two sides gave the structures before and after it. Those could stop at 0.05 eV/Å, so either may be a shelf and no true minimum.", "top_above_the_reactants_eV": {"rev-vdW-DF2": 0.03, "r²SCAN+rVV10": 0.0, "optB88-vdW": 0.06, "RPBE": 0.05, "range": "0.06 eV, of values near zero (0.06 eV without RPBE)"}, "top_above_the_free_molecule_eV": {"rev-vdW-DF2": -1.63, "r²SCAN+rVV10": -1.92, "optB88-vdW": -1.58, "RPBE": -0.8, "range": "1.12 eV, 76% of their mean size (0.34 eV without RPBE)", "signs": "agree"}, "reaction_energy_eV": {"rev-vdW-DF2": -0.81, "r²SCAN+rVV10": -0.93, "optB88-vdW": -0.77, "RPBE": -0.88, "range": "0.16 eV, 19% of their mean size (0.16 eV without RPBE)", "signs": "agree"}, "rates": {"about": "By transition-state theory, at kT/h over the highest in free energy of the top and the two sides, with no tunnelling, diffusion or count of equivalent paths. Where two fragments meet, a constant is per site, and is to be multiplied by both coverages. The adsorbate's atoms vibrate harmonically on a rigid slab, with imaginary modes and those under 50 cm⁻¹ raised to that, which understates the entropy of what is loosely bound.", "°C": [200, 300, 400], "forward": {"rev-vdW-DF2_zero_point_change_to_the_top_eV": -0.06, "rev-vdW-DF2_prefactor_over_the_top_at_300_°C_per_s": "6.0e+12", "log10_rate_constant_per_s": {"rev-vdW-DF2": [13.0, 13.0, 13.0], "r²SCAN+rVV10": [13.0, 13.1, 13.1], "optB88-vdW": [12.7, 12.7, 12.7], "RPBE": [12.8, 12.8, 12.9], "range": [0.3, 0.4, 0.4], "range_without_RPBE": [0.3, 0.4, 0.4]}}, "backward": {"rev-vdW-DF2_zero_point_change_to_the_top_eV": 0.05, "rev-vdW-DF2_prefactor_over_the_top_at_300_°C_per_s": "1.9e+12", "log10_rate_constant_per_s": {"rev-vdW-DF2": [2.8, 4.4, 5.6], "r²SCAN+rVV10": [1.5, 3.5, 4.9], "optB88-vdW": [2.9, 4.5, 5.7], "RPBE": [1.8, 3.6, 4.9], "range": [1.4, 1.0, 0.8], "range_without_RPBE": [1.4, 1.0, 0.8]}}, "from_the_gas": {"about": "Of an ideal gas that is trapped at every collision, and then either leaves or takes this step, on 15 sites a nm².", "collisions_per_site_and_s_at_10_Pa": [12000.0, 11000.0, 10000.0], "log10_chance_per_collision": {"rev-vdW-DF2": [0.0, 0.0, 0.0], "r²SCAN+rVV10": [0.0, 0.0, 0.0], "optB88-vdW": [0.0, 0.0, 0.0], "RPBE": [0.0, 0.0, 0.0], "range": [0.0, 0.0, 0.0], "range_without_RPBE": [0.0, 0.0, 0.0]}}}, "in_rev-vdW-DF2": {"apart": {"CH3CHO*": "C to 1 Ir; O to 1 Ir", "CH3CO*": "C to 1 Ir; O to 1 Ir", "H*": "H to 2 Ir"}, "along_the_path": {"before": {"eV_against_the_top_on_the_structures_mesh": -0.03, "parting_C5–H6_Å": 1.12, "bonded": "C to 1 Ir; O to 1 Ir"}, "top": {"eV_against_the_top_on_the_structures_mesh": 0.0, "parting_C5–H6_Å": 1.18, "bonded": "C to 1 Ir; O to 1 Ir"}, "after": {"eV_against_the_top_on_the_structures_mesh": -0.74, "parting_C5–H6_Å": 2.48, "bonded": "C to 1 Ir; H to 2 Ir; O to 1 Ir"}}, "at_the_top": {"bonds_to_the_slab_Å": {"C5–Ir(s)": [2.08], "O7–Ir(s)": [2.02]}, "own_bonds_Å": {"C1–H2": 1.1, "C1–H3": 1.1, "C1–H4": 1.1, "C1–C5": 1.5, "C5–H6": 1.18, "C5–O7": 1.33}, "bader_charge_e": -0.29, "bader_charges_e": {"C1": 0.03, "H2": 0.04, "H3": 0.03, "H4": 0.03, "C5": 0.52, "H6": 0.04, "O7": -0.97}, "work_function_eV": {"clean": 5.53, "with_it": 5.15}, "d_band_centre_of_the_bonded_atoms_when_clean_eV": -1.9, "largest_move_of_a_slab_atom_Å": 0.06, "wavenumbers_cm-1": "143i 76 129 182 188 255 378 546 691 907 1015 1070 1095 1255 1339 1406 1412 2220 2927 2988 3035", "structure_Å": "C1 0.00 0.00 2.57; H2 0.81 0.57 2.09; H3 -0.91 0.62 2.58; H4 0.30 -0.23 3.61; C5 -0.22 -1.27 1.81; H6 -1.28 -1.78 1.99; O7 0.78 -2.15 1.83; Ir(s) -1.32 -1.36 0.04; Ir(s) 0.82 -3.10 0.05"}}, "notes": ["No barrier was sought between the gas and its adsorbed state."], "run_times": ["a search for a fragment's poses with the learned potential PET-MAD (79 atoms): 979 s on 16 vCPUs (Intel Xeon).", "a search for a step's saddles with the learned potential PET-MAD (79 atoms): 1,352 s on 16 vCPUs (AMD EPYC).", "rev-vdW-DF2 search for a saddle and its ends in our DFT code, with the learned potential PET-MAD choosing the steps, 2 runs (79 atoms): 508 to 2,021 s each on 16 vCPUs (AMD EPYC, Intel Xeon).", "rev-vdW-DF2 relaxation of a slab in our DFT code (72 atoms): 37 s on 16 vCPUs (AMD EPYC).", "rev-vdW-DF2 single point on a slab in our DFT code, with a search for lower electronic states, 3 runs (72 to 79 atoms): 23 to 442 s each on 16 vCPUs (AMD EPYC).", "r²SCAN+rVV10 single point on a slab in our DFT code, with a search for lower electronic states, 2 runs (72 to 79 atoms): 120 to 271 s each on 16 vCPUs (AMD EPYC).", "optB88-vdW single point on a slab in our DFT code, with a search for lower electronic states, 2 runs (72 to 79 atoms): 48 to 71 s each on 16 vCPUs (AMD EPYC).", "RPBE single point on a slab in our DFT code, with a search for lower electronic states, 2 runs (72 to 79 atoms): 37 to 163 s each on 16 vCPUs (AMD EPYC, Intel Xeon).", "searches for saddles and their ends with a learned potential, and not DFT (79 atoms): 17 s on one shared H100.", "rev-vdW-DF2 force constants of an adsorbate by finite differences in our DFT code, 2 runs (79 atoms): 481 to 532 s each on 16 vCPUs (AMD EPYC, Intel Xeon)."]}